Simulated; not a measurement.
{"formula": "W2MnB2", "space_group": "P4/mbm", "property": "surface energy and work function", "of": {"face": "(1 0 0)", "terminations": ["Mn, with B at 0.66 Å beneath it as cut", "B, with W at 0.37 Å beneath it as cut"]}, "method": {"name": "r²SCAN on a slab", "program": "dft", "known_error": "In our r²SCAN tests on four faces of Fe and Ni, work functions were 0.25 to 1.0 eV too low, and Fe's mean surface energy matched measurement; other magnets' are untested."}, "notes": ["The slab was started in the crystal's magnetic order, and no other was tried at the face.", "The surface stress is rough: in our test on one face of a metal, it went from 0.8 to 1.9 N/m with the mesh and the thickness.", "The moments are sizes, for each element's outermost atoms, however deep those lie. Each is within a sphere whose radius is about 0.4 of its atom's shortest bond, so a change in that bond at the face changes the value by that alone.", "The slab's two sides differ, so its energy and stress are their means, and any pair of numbers is in the order of the terminations.", "The slab is bare and stoichiometric. A learned potential (PET-OMat) chose its cut and starting positions, from which r²SCAN relaxed it, with its middle held. A reconstruction may have been missed, and no other thickness was tried.", "The values leave out spin–orbit coupling.", "The remaining notes are on the crystal's structure and ground state.", "r²SCAN can give a metal moments that are too large, or that the real one lacks, and can choose the wrong order."], "caution": "The crystal's structure or ground state is in some doubt; see the notes after the results.", "values": {"mean_surface_energy_J_per_m2": 3.28, "work_function_eV": [4.02, 4.65], "mean_tensile_surface_stress_averaged_over_directions_N_per_m": 3.5, "outer_atoms_move_out_from_slab_middle_A": [{"Mn": 0.12}, {"B": -0.2}], "moment_within_spheres_of_topmost_atoms_μB": [{"Mn": 3.9}, {"Mn": 2.21}], "their_moment_within_spheres_in_the_crystal_μB": [{"Mn": 2.43}, {"Mn": 2.43}]}, "structure": {"cell": {"a": 5.789, "c": 3.165}, "sites": [["W", "4g", 0.1776, 0.6776, 0], ["Mn", "2b", 0, 0, 0.5], ["B", "4h", 0.3869, 0.8869, 0.5]], "relaxed_in": "r²SCAN", "starting_structure": "a measured one from the Crystallography Open Database", "slab": {"atoms": 20, "thickness_A": 11.6, "surface_cell": {"a": 3.17, "b": 5.79, "gamma": 90.0}}}, "ground_state": {"method": "r²SCAN", "program": "dft", "energy_above_hull_meV_per_atom": 0, "magnetic_order": "antiferromagnetic"}, "notes_on_the_results": {"notes": ["The cut breaks 21.8 W–B (2.34 Å), 21.8 W–Mn (2.65 Å), 16.4 W–W (2.91 to 3.01 Å), 10.9 Mn–B (2.33 Å) and 5.5 B–B (1.85 Å) bonds per nm², for the two new faces together.", "Another cut of this face gives 3.27 J/m².", "The remaining notes are on the crystal's structure and ground state.", "Learned potentials relaxed some other structures of this formula and put them higher, and DFT didn't calculate them, so one may still be lower."]}, "run_times": {"this_property": ["The learned potential PET-OMat, first guess at the structure, which DFT may not use (10 atoms): 8 s on 4 vCPUs (AMD EPYC).", "The learned potential PET-OMat, screening and relaxations of candidate slabs, 3 runs (at most 96 atoms): from 39 s (1 face) to 1.7 min (11 faces) on 16 vCPUs (Intel Xeon), summing to 3.1 min.", "r²SCAN relaxation in a fixed cell, 5 runs (spin-polarised, cell with vacuum): from 74 s (40 atoms, 48 k-points, 5 steps) to 3.8 min (60 atoms, 30 k-points, 6 steps) on 16 vCPUs (AMD EPYC), summing to 10 min.", "r²SCAN single point, 10 runs (spin-polarised): from 30 s (10 atoms, 2,016 k-points) to 3.4 min (60 atoms, 63 k-points, cell with vacuum) on 16 vCPUs (AMD EPYC), summing to 14 min.", "Together these used 7.2 vCPU-hours.", "These runs were for 5 cuts of its faces together."]}}